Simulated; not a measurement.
{"formula": "IrB", "space_group": "Cmcm", "property": "Mössbauer parameters", "of": {"nucleus": "193Ir"}, "method": {"name": "r²SCAN", "program": "dft", "known_error": "These runs use's own PAW data, which differ from the ground state's."}, "notes": ["Spin–orbit coupling is left out, which can move the gradients at and beside Ir. In our tests it moved some heavy elements' by next to nothing, and Bi's in Bi₂Se₃ by over half."], "caution": "The crystal's structure or ground state is in some doubt; see the notes after the results.", "structure": {"cell": {"a": 3.984, "b": 5.853, "c": 3.944}, "sites": [["Ir", "4c", 0, 0.2466, 0.25], ["B", "4c", 0, 0.6057, 0.25]], "relaxed_in": "r²SCAN", "starting_structure": "a calculated one from the Open Quantum Materials Database"}, "values": {"sites": {"Ir": {"isomer_shift_mm_per_s": 0.54, "quadrupole_splitting_mm_per_s": 6.38, "Vzz_1e21_V_per_m2": 41.3, "asymmetry": 0.06, "Vzz_axis": "along b (towards a neighbouring B)"}}}, "ground_state": {"method": "r²SCAN", "program": "dft", "energy_above_hull_meV_per_atom": 0, "magnetic_order": "none"}, "notes_on_the_results": {"notes": ["The parameters are for atoms at rest. Velocities are for the γ ray of 73 keV. The splitting has the sign of eQVzz, for the ground level's tabulated quadrupole moment Q of +751 mb (Stone, IAEA, INDC(NDS)-0833, 2021).", "By Löwdin's projections in the DFT code, Ir's d orbitals hold 7.83 electrons, and dxy + dx²−y² − (dxz + dyz)/2 − dz² is −0.18, with z along the axis of Vzz. These counts move charge from anions to cations, so they compare only between sites with like neighbours, and to about 0.03 electron. A positive imbalance makes Vzz more positive, but uneven p orbitals, which aren't counted, often outweigh it.", "The isomer shift is against Ir metal, from the density at the nucleus by a straight line that is fitted to the measured shifts of 7 sites. So few sites make the known error itself unsure, and five of them are complex ions, which we calculated in salts of our own choice.", "The remaining notes are on the crystal's structure and ground state.", "Learned potentials relaxed some other structures of this formula and put them higher, and DFT didn't calculate them, so one may still be lower."]}, "run_times": {"this_property": ["r²SCAN single point with electric field gradients (4 atoms, 21,952 k-points): 1.8 min on 4 vCPUs (Intel Xeon).", "r²SCAN single point with electric field gradients on a coarser k-mesh as a check (4 atoms, 8,400 k-points): 31 s on 4 vCPUs (Intel Xeon).", "r²SCAN single point (4 atoms, 4,608 k-points): 17 s on 4 vCPUs (AMD EPYC).", "Together these used 10 vCPU-minutes."]}}